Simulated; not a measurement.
{"formula": "AuV2S4", "space_group": "Imm2", "property": "phonon spectrum", "method": {"name": "harmonic phonons by finite displacements in r²SCAN", "program": "The DFT code for the forces and phonopy 4.13 for the interpolation, with our own scripts for the force constants and sums", "known_error": "In our tests of r²SCAN on magnetic insulators, mostly with a U, the highest optical frequency at Γ, without any longitudinal shift, was typically 1% from the measured one and at worst 35% (17 crystals), and the entropy, which lacks the spins' part, up to 22% too low (4)."}, "notes": ["The force constants are from frozen waves at 10 distinct wavevectors, on a superlattice that is at least 12 Å across. The softest waves were calculated again with more k-points.", "In its magnetic state the force constants repeat in a cell 2 times the primitive one, in which modes are counted.", "The modes are counted in a larger cell than the crystal's primitive one, and each wave holds several of the crystal's own. So Γ, the zone's boundary and a wave that doubles the cell are here the larger cell's, and no frequency counts as the crystal's value at one of those.", "The sums over the modes are given whether or not the crystal survives to each temperature, and leave out anharmonicity, thermal expansion and the spins' part.", "An instability between the calculated wavevectors could be missed, as could a weak one to a uniform strain.", "The Debye temperature is that of a Debye spectrum with the same mean frequency, and can lie far from the usual one, which rests on the sound waves.", "Wavevectors q are in the reciprocal axes of the conventional cell.", "The values leave out spin–orbit coupling.", "The remaining notes are on the crystal's structure and ground state.", "r²SCAN can choose the wrong magnetic order, or give one to a crystal that really has none."], "caution": "Some of these results are doubtful; see the notes after them.", "structure": {"cell": {"a": 3.229, "b": 14.921, "c": 5.631}, "sites": [["Au", "2a", 0, 0, 0], ["V", "4d", 0, 0.2499, 0.3329], ["S", "4d", 0, 0.1535, 1.0008], ["S", "4d", 0, 0.3463, 1.0007]], "relaxed_in": "r²SCAN", "starting_structure": "a calculated one, made by putting other elements into a structure from the Materials Project or the Crystallography Open Database and relaxing it with the learned potential PET-OMat"}, "values": {"has_imaginary_modes": null, "highest_frequency_cm-1": 486, "dispersion_in_the_larger_cell_cm-1": {"(ζ, 0, 0)": {"ζ = 0": [0, 0, 0, 24, 31, 52, 55, 72, 77, 108, 127, 156, 166, 173, 203, 210, 238, 238, 247, 247, 260, 264, 274, 283, 308, 313, 324, 335, 354, 359, 373, 374, 394, 395, 398, 399, 421, 423, 442, 447, 486, 486], "ζ = 1/4*": [46, 48, 51, 57, 58, 108, 111, 121, 135, 147, 161, 163, 201, 212, 219, 221, 244, 245, 253, 259, 288, 291, 293, 300, 304, 307, 308, 316, 347, 349, 363, 370, 370, 374, 391, 396, 406, 406, 446, 451, 461, 466], "ζ = 1/2": [47, 50, 57, 58, 103, 104, 175, 177, 178, 180, 191, 201, 213, 222, 229, 233, 237, 239, 284, 289, 290, 291, 299, 302, 304, 309, 326, 335, 336, 346, 355, 355, 356, 358, 363, 368, 394, 400, 444, 446, 451, 453]}, "(0, ζ, 0)": {"ζ = 0": [0, 0, 0, 24, 31, 52, 55, 72, 77, 108, 127, 156, 166, 173, 203, 210, 238, 238, 247, 247, 260, 264, 274, 283, 308, 313, 324, 335, 354, 359, 373, 374, 394, 395, 398, 399, 421, 423, 442, 447, 486, 486], "ζ = 1/4*": [7, 9, 21, 26, 33, 58, 58, 70, 74, 92, 138, 154, 167, 172, 203, 208, 239, 239, 246, 246, 261, 264, 276, 282, 309, 313, 325, 334, 355, 359, 373, 374, 395, 396, 398, 398, 422, 422, 443, 446, 486, 486], "ζ = 1/2": [14, 15, 17, 18, 61, 63, 66, 67, 67, 67, 149, 149, 170, 170, 204, 206, 241, 241, 243, 245, 262, 264, 279, 279, 309, 312, 326, 332, 357, 357, 374, 374, 396, 397, 397, 397, 422, 422, 444, 445, 486, 486]}, "(0, 0, ζ)": {"ζ = 0": [0, 0, 0, 24, 31, 52, 55, 72, 77, 108, 127, 156, 166, 173, 203, 210, 238, 238, 247, 247, 260, 264, 274, 283, 308, 313, 324, 335, 354, 359, 373, 374, 394, 395, 398, 399, 421, 423, 442, 447, 486, 486], "ζ = 1/4*": [26, 38, 46, 52, 53, 68, 89, 91, 100, 103, 129, 154, 155, 161, 191, 193, 238, 242, 244, 253, 260, 263, 270, 278, 311, 317, 327, 337, 360, 364, 373, 375, 386, 390, 390, 393, 418, 419, 448, 452, 477, 479], "ζ = 1/2": [49, 50, 51, 52, 65, 69, 117, 120, 127, 130, 136, 140, 145, 159, 188, 190, 200, 204, 255, 262, 263, 270, 278, 284, 302, 306, 337, 344, 363, 369, 370, 373, 381, 385, 393, 394, 410, 411, 457, 460, 464, 467]}}, "density_of_states": {"bin_width_cm-1": 25, "percent_of_modes": [0, 6, 6, 3, 3, 4, 6, 5, 4, 7, 5, 6, 9, 6, 10, 9, 2, 3, 6, 1]}, "mean_frequency_cm-1": 263, "mean_frequency_by_element_cm-1": {"Au": 80, "V": 278, "S": 302}, "debye_temperature_of_the_mean_frequency_K": 505, "widest_gap_cm-1": 19, "branch_groups": [{"branches": 38, "range_cm-1": [0, 423], "kinetic_energy_percent": {"S": 55, "V": 30, "Au": 16}}, {"branches": 4, "range_cm-1": [442, 486], "kinetic_energy_percent": {"S": 82, "V": 16}}], "zero_point_energy_meV_per_atom": 48.9, "vibrational_free_energy_meV_per_atom": {"50 K": 48, "100 K": 46, "200 K": 33, "298 K": 11, "600 K": -95, "1000 K": -294}, "vibrational_entropy_J_per_K_mol_atoms": {"50 K": 2.7, "100 K": 7.4, "200 K": 17.3, "298 K": 25.2, "600 K": 41.2, "1000 K": 53.7}, "isochoric_heat_capacity_J_per_K_mol_atoms": {"50 K": 4.2, "100 K": 10.1, "200 K": 18.2, "298 K": 21.4, "600 K": 24.0, "1000 K": 24.6}, "isochoric_specific_heat_at_298_K_J_per_g_K": 0.351, "mean_on_site_force_constant_N_per_m": {"Au": 121, "V": 267, "S": 191}, "rms_displacement_along_one_axis_at_298_K_Å": null, "rms_displacement_along_one_axis_at_0_K_Å": null, "rms_displacement_by_axis_at_298_K_Å": null}, "ground_state": {"method": "r²SCAN", "program": "dft", "energy_above_hull_meV_per_atom": 27, "magnetic_order": "antiferromagnetic"}, "notes_on_the_results": {"notes": ["With so small a gap the electrons are smeared by 0.15 eV, as a metal's are, which can put some of them across it.", "The band gap in r²SCAN is too small for Born charges, so the LO–TO splitting is left out near Γ, and the top of each band of modes may be too low. So may the highest frequency, and any gap between the bands may be too wide or not be real.", "At Γ the optical modes are at 24, 31, 52, 55, 72, 77, 108, 127, 156, 166, 173, 203, 210, 238, 238, 247, 247, 260, 264, 274, 283, 308, 313, 324, 335, 354, 359, 373, 374, 394, 395, 399, 399, 421, 423, 442, 447, 486 and 486 cm⁻¹.", "On the zone's boundary, where a wave doubles the cell, the lowest mode at each point is 14 cm⁻¹ at q = (0, 1/2, 0), 44 cm⁻¹ at q = (0, 1/2, 1/2), 47 cm⁻¹ at q = (1/2, 1/2, 0), 47 cm⁻¹ at q = (1/2, 0, 0), 47 cm⁻¹ at q = (1/2, 0, 1/2), 47 cm⁻¹ at q = (1/2, 1/2, 1/2) and 49 cm⁻¹ at q = (0, 0, 1/2). The softest has 38% of its kinetic energy on S, 32% on Au and 30% on V, and moves the atoms mostly along c.", "A mode at Γ or on the zone's boundary is too soft, beside the calculation's noise, to be sure of its frequency or that it's real, so the displacements are unsettled and may be far off, and the sums at 50 to 200 K are less sure than the rest.", "The forces are those of its calculated antiferromagnetic order at 0 K.", "The dispersion's lines are in the reciprocal axes of the conventional cell, and run from Γ up to the wave that doubles the cell in which modes are counted, so each point also has the modes that are folded onto it. A point with * is interpolated, which is least sure for the lowest branches, and can make a real mode imaginary. Without the LO–TO splitting, its longitudinal modes may be too low at ζ = 0, and any interpolated point is less sure.", "The remaining notes are on the crystal's structure and ground state.", "In its magnetic order, a distortion shifts atoms by up to 0.02 Å, which is averaged out in the structure that is given.", "The ground state's band edges weren't searched for again with spin–orbit coupling, so its gap with that may be too wide.", "Calculated moments can open a gap as narrow as this crystal's in one that is really a metal, as r²SCAN's do in TaSe₂, though a real gap may also be wider."]}, "run_times": {"this_property": ["r²SCAN single point, 173 runs (spin-polarised): from 80 s (28 atoms, 96 k-points) to 13 min (112 atoms, 24 k-points) on 16 vCPUs, summing to 14 h.", "phonopy, phonon spectrum and thermal properties from given force constants (14 atoms): 2 s on 4 vCPUs (AMD EPYC).", "phonopy, phonon density of states from given force constants (14 atoms): 2 s on 4 vCPUs (AMD EPYC).", "phonopy, phonon dispersion from given force constants (14 atoms): 2 s on 4 vCPUs (AMD EPYC).", "Together these used 227 vCPU-hours."]}}